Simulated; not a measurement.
{"formula": "Tl2SrCr2O8", "space_group": "R-3m", "property": "effective masses", "method": {"name": "r²SCAN without spin–orbit coupling or phonons, as the bare bands' conductivity masses, averaged over each edge's carriers at 300 K", "program": "The DFT code and BoltzTraP2 26.3.1"}, "notes": ["A carrier's mass is the harmonic mean over directions.", "The distance to the next band is the least at one k-point, among the states within 0.1 eV of the edge.", "Spin–orbit coupling on its heavy atoms can change the masses markedly.", "Coordinates of k are in the reciprocal axes of the conventional cell.", "The remaining notes are on the crystal's structure and ground state.", "In a chromate or an alkali metal's vanadate, the gap in r²SCAN can be too wide, as four were by 15 to 23% in our tests."], "caution": "Some of these results are doubtful; see the notes after them.", "values": {"electron_mass_mₑ": 5.2, "electron_masses_by_direction_mₑ": {"in the ab plane": 5.2, "along c": 5.1}, "electron_density_of_states_mass_mₑ": 12, "effective_density_of_conduction_states_at_300_K_per_cm3": 1e+21, "conduction_bottom_at": "near k = (0.08, 0.13, 0.13)", "distance_to_the_next_conduction_band_eV": 0.0, "hole_mass_mₑ": 1.7, "hole_masses_by_direction_mₑ": {"in the ab plane": 1.5, "along c": 2.5}, "hole_density_of_states_mass_mₑ": 3.3, "effective_density_of_valence_states_at_300_K_per_cm3": 1.5e+20, "valence_top_at": "zone-boundary point k = (0.5, 0, 0.5)", "distance_to_the_next_valence_band_eV": 0.47}, "structure": {"cell": {"a": 5.695, "c": 21.913}, "sites": [["Tl", "6c", 0, 0, 0.2009], ["Sr", "3a", 0, 0, 0], ["Cr", "6c", 0, 0, 0.3966], ["O", "6c", 0, 0, 0.3222], ["O", "18h", 0.1576, 0.8424, 0.5787]], "relaxed_in": "r²SCAN", "starting_structure": "a calculated one from the Materials Cloud three-dimensional crystals database, as copied in the data set Massive Atomic Diversity"}, "ground_state": {"method": "r²SCAN", "program": "dft", "energy_above_hull_meV_per_atom": 2, "magnetic_order": "none"}, "notes_on_the_results": {"on_the_method": {"known_error": "We have no test on bands as narrow as its electrons', whose masses depend strongly on the functional, and whose real carriers often hop as small polarons, while in our tests the holes' masses of nine semiconductors were 13% off HSE06's."}}, "run_times": {"this_property": ["r²SCAN single point with band energies, 2 runs (13 atoms, 4×4×4 k-mesh): 7 s (bands at 1 k-point) and 13 s (bands at 40 k-points) on 4 vCPUs (AMD EPYC).", "r²SCAN single point with band energies, 4 runs (13 atoms, 4×4×4 k-mesh): from 9 s (bands at 215 k-points) to 13 s (bands at 320 k-points) on 16 vCPUs (AMD EPYC), summing to 45 s.", "BoltzTraP2, band interpolation and Boltzmann transport (13 atoms, 6 bands, 479 irreducible k-points): 7 s on 4 vCPUs (AMD EPYC).", "Together these used 14 vCPU-minutes."]}}